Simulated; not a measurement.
{"formula": "SrHgSn", "space_group": "P6_3mc", "property": "surface energy and work function", "of": {"face": "(1 0 -1 2)", "terminations": ["Hg, with Sn at 0.46 Å and 2 Sr at 0.77 Å beneath it as cut", "Sn, with Hg at 0.46 Å and 2 Sr at 0.69 Å beneath it as cut"]}, "method": {"name": "r²SCAN on a slab", "program": "dft", "known_error": "In our r²SCAN tests, work functions were 0.2 eV too low on average and up to 0.7 (37 faces of 16 crystals), and five elements' mean surface energies within 21% of measurement; compounds' are untested."}, "notes": ["The surface stress is rough: in our test on one face of a metal, it went from 0.8 to 1.9 N/m with the mesh and the thickness.", "The slab's two sides differ, so its energy and stress are their means, and any pair of numbers is in the order of the terminations.", "The slab is bare and stoichiometric. A learned potential (PET-OMat) chose its cut and starting positions, from which r²SCAN relaxed it, with its middle held. A reconstruction may have been missed, and no other thickness was tried.", "The values leave out spin–orbit coupling."], "caution": "Some of these results are doubtful; see the notes after them.", "values": {"mean_surface_energy_J_per_m2": 0.61, "work_function_eV": [3.39, 3.74], "mean_tensile_surface_stress_averaged_over_directions_N_per_m": 0.5, "outer_atoms_move_out_from_slab_middle_A": [{"Hg": -0.51}, {"Sn": 0.08}]}, "structure": {"cell": {"a": 4.932, "c": 8.345}, "sites": [["Sr", "2a", 0, 0, 0], ["Hg", "2b", "1/3", "2/3", 0.2046], ["Sn", "2b", "1/3", "2/3", 0.7825]], "relaxed_in": "r²SCAN", "starting_structure": "a calculated one from the Materials Project", "slab": {"atoms": 30, "thickness_A": 14.9, "surface_cell": {"a": 4.93, "b": 11.94, "gamma": 90.0}}}, "ground_state": {"method": "r²SCAN", "program": "dft", "energy_above_hull_meV_per_atom": 0, "magnetic_order": "none"}, "notes_on_the_results": {"notes": ["Relaxing moves Hg atoms by up to 1.1 Å, so the values are of a face that has rearranged, and may no longer end as it was cut.", "The cut breaks 10.2 Sr–Hg (3.32 to 3.77 Å), 10.2 Sr–Sn (3.38 to 3.70 Å) and 6.8 Hg–Sn (2.92 to 3.52 Å) bonds per nm², for the two new faces together.", "Another cut of this face gives 0.68 J/m², as the mean of its two sides.", "The remaining notes are on the crystal's structure and ground state.", "Learned potentials relaxed some other structures of this formula and put them higher, and DFT didn't calculate them, so one may still be lower."]}, "run_times": {"this_property": ["The learned potential PET-OMat, first guess at the structure, which DFT may not use (6 atoms): 10 s on 4 vCPUs (AMD EPYC).", "The learned potential PET-OMat, screening and relaxations of candidate slabs, 3 runs (at most 112 atoms): from 29 s (1 face) to 5.0 min (12 faces) on 16 vCPUs (AMD EPYC), summing to 6.4 min.", "r²SCAN relaxation in a fixed cell, 6 runs (cell with vacuum): from 17 s (12 atoms, 64 k-points, 6 steps) to 6.8 min (60 atoms, 16 k-points, 9 steps) on 16 vCPUs (AMD EPYC), summing to 13 min.", "r²SCAN single point, 7 runs: from 22 s (12 atoms, 616 k-points) to 4.2 min (60 atoms, 30 k-points, cell with vacuum) on 16 vCPUs (AMD EPYC), summing to 10 min.", "r²SCAN single point, 4 runs: from 21 s (6 atoms, 968 k-points) to 1.7 min (6 atoms, 1,210 k-points) on 4 vCPUs (AMD EPYC), summing to 4.0 min.", "Together these used 8.0 vCPU-hours.", "These runs were for 6 cuts of its faces together."]}}